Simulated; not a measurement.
{"formula": "Sr2CoTeO6", "space_group": "P2_1/c", "property": "magnetic ground state among collinear orders", "method": {"name": "r²SCAN+U (U = 2.3 eV on Co)", "program": "dft", "known_error": "On oxides and halides with a U in our tests, it told rightly whether a magnet has a net moment or is an antiferromagnet in 158 of 184, missed measured ordered moments by 0.3 μB on average, and gave an order to 10 of 11 that really have none."}, "notes": ["The moments are spins alone, and a site's is that within a sphere whose radius is about 0.4 of its atom's shortest bond.", "The values with spin–orbit coupling rest on a further run, with no atom moved and the spins started along c. All the others leave it out.", "In our tests on oxides, the gap in r²SCAN with a U missed measured ones by 0.5 eV on average, and was about as often too wide as too narrow."], "caution": "Some of these results are doubtful; see the notes after them.", "values": {"magnetic_order": "antiferromagnetic", "kind_of_order_is_decided_in_this_method": true, "net_moment_μB_per_formula_unit": 0.0, "site_moments_μB": {"Co": [2.61, -2.61]}, "with_spin_orbit": {"sizes_of_spin_moments_μB": {"Co": 2.61}}, "without_it_on_the_same_k_points": {"sizes_of_spin_moments_μB": {"Co": 2.61}}, "list_of_orders": [{"order": "the ground state's order (spins opposed in 3/5 of the Co–Co pairs at 5.63 Å and all at 5.65 Å)", "energy_meV_per_magnetic_atom": -13.6}, {"order": "spins opposed in 4/5 of the Co–Co pairs at 5.63 Å and none at 5.65 Å", "energy_meV_per_magnetic_atom": -12.5}, {"order": "spins opposed in 3/5 of the Co–Co pairs at 5.63 Å and none at 5.65 Å", "energy_meV_per_magnetic_atom": -9.9}, {"order": "spins opposed in 2/5 of the Co–Co pairs at 5.63 Å and all at 5.65 Å", "energy_meV_per_magnetic_atom": -8.7}, {"order": "parallel spins", "energy_meV_per_magnetic_atom": 0}]}, "structure": {"cell": {"a": 5.655, "b": 5.623, "c": 9.742, "beta": 125.37}, "sites": [["Sr", "4e", 0.2533, 0.0152, 0.7503], ["Co", "2a", 0, 0, 0], ["Te", "2d", 0.5, 0, 0.5], ["O", "4e", 0.2046, 0.0064, 0.2609], ["O", "4e", 0.2689, 0.7173, 0.0293], ["O", "4e", 0.3145, 0.2373, 0.0295]], "relaxed_in": "r²SCAN+U (U = 2.3 eV on Co)", "starting_structure": "a calculated one from the Materials Project"}, "measured": ["The measured magnetic order is antiferromagnetic, at 2.9 K, by neutron diffraction, on a powder (Augsburger et al., Journal of Materials Chemistry, 2005).", "The measured ordered moment of its Co atoms is 2.15 μB, at 2.9 K, by neutron diffraction, on a powder (Augsburger et al., Journal of Materials Chemistry, 2005).", "A real order can be non-collinear, or repeat over a longer distance than any of the few arrangements that are calculated.", "An ordered moment that is measured by neutrons includes the orbital part, and in an antiferromagnet is lowered by zero-point fluctuations of the spins, while a calculated one is the spin within a sphere."], "ground_state": {"method": "r²SCAN+U", "program": "dft", "energy_above_hull_meV_per_atom": 0}, "notes_on_the_results": {"notes": ["By their coarse meshes of k-points, the list's energies can be several meV off.", "Spins are opposed in 3/5 of the Co–Co pairs at 5.63 Å and in all at 5.65 Å. The spins form alternating (1 1 −1) layers, 4.0 Å apart.", "This is the lowest state found from nine collinear starts. The list's distances and energies, per Co, are from rougher runs with fewer k-points, on the structure relaxed from parallel spins. With the full k-points, and relaxed only where that promised a gain, this state lies 13.4 meV per Co below parallel spins. The list leaves out further states, from −6.0 up.", "The electrons with a U may settle in several states, and this is the lowest that a search found in this cell."]}}